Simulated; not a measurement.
{"film": "amorphous In–Ga–Zn oxide (In:Ga:Zn = 4:1:1)", "defect": "one added H", "method": "Plane-wave PAW DFT in VASP 6.6.1, with the potentials In_d, Ga_d_GW, Zn, O and H, at 450 eV, in a periodic amorphous cell of about 72 metal atoms, made self-consistent at the one k-point (¼, ¼, ¼). Each run begins with a rough one in PBEsol, which in a charged cell gives a BRMIX warning, as it starts from neutral atoms. Every run is a single point at a structure that r²SCAN relaxed in our DFT code, in a cell that a learned potential had quenched. A defect's structure is a minimum from a search about one site. It needn't be the lowest there, nor its charge the stable one. The cell has one defect for about 100 O, and a uniform background cancels any charge. Its O are matched to the perfect film's by the least movement, which also names any vacant site, and a distance from the defect is from the nearest of that site and its H. r²SCAN and LAK are meta-GGAs, and HSE06 is a screened hybrid. A shift is a core electron's binding energy, as XPS sees it, less its element's mean in the perfect cell. An initial-state shift has no hole, and is that of the depth of r²SCAN's 1s level, for the metals too. A shift with the hole comes from the cost in total energy of taking an electron from one atom's O 1s, In 3d, Ga 2p or Zn 2p shell and out of the cell, while the valence electrons relax, without spin, and the atoms and the other core electrons are held. That cost less the 1s level's depth is set against its mean over eight O, or two atoms of that metal, drawn at random from the perfect cell, and the difference is added to the initial-state shift. A defect's cell is aligned with the perfect one on the levels of the half of the atoms that lie furthest from the defect. The atoms described are any hydroxyl's O, the nearest metal to any H on metal and, where electrons are trapped, the nearby metal or pair of metals whose spheres gain most s electrons in r²SCAN. Beside an H, those must also match the metals that hold the electrons in our DFT code. If that leaves no O or no metal, the most changed one is added, which is that within 4 Å whose 1s level the defect moves most, up or down. In, Ga and Zn count as bonded to O within 2.65, 2.35 and 2.5 Å, and to H within 2.45, 2.2 and 2.25, and H to O within 1.3.", "film's_making": "The film is modelled by 7 cubic, periodic and stoichiometric cells of 174 atoms, with no surface and no hydrogen of their own. A learned potential cooled each from a melt, at 10 K/ps from 1,900 to 700 K, at no pressure. 1 more of this film's cells was dropped for beginning to crystallise. r²SCAN relaxed the cells to zero pressure, though a cube keeps a shear stress of about 1 GPa, and aged them: it put a vacancy (neutral, and +2) or a proton at each O, or a hydride beside each metal atom, relaxed, undid that and relaxed again, and kept any form that was over 0.04 eV lower with no O–O or metal–metal bond. A wider search can still find lower ones. A sputtered or ALD film isn't made so, and its structure may differ.", "known_errors": "An initial-state shift can have the wrong sign beside a defect: in our first 450 or so defects, r²SCAN's hole added 0.4 to 1.0 eV at a hydroxyl, and took 0.3 to 1.0 eV from a metal with trapped electrons, 0.2 ± 0.1 from a hydride's metal and 0.1 ± 0.2 from an O beside a vacancy. Beside a charged defect that was alone, with no free carriers, the shifts would be roughly 0.2 eV higher for each positive charge and lower for each negative one, which can be 100% of them, and that isn't added. The few drawn atoms leave the zero of the shifts with a hole unsure by about 0.04 eV, or 8% of a shift of 0.5 eV. In five defects' cells, a cutoff of 600 eV or four k-points moved r²SCAN's shifts by at most 0.01 eV, or 2% of their mean size. Between gases, such shifts were within about 5% of those of PySCF with all electrons, though each metal had only two or three gases. No larger cell was tried, and no second code has repeated a film.", "lab_check": "Against hydroxyls' measured O 1s shifts in eight crystalline hydroxides and oxyhydroxides, r²SCAN's were 14% (0.16 eV) off on average, mostly too small, which passes our bar of 25%. LAK's and HSE06's were 12% off. In amorphous InGaZnO₄, ZnGa₂O₄ and ZnAl₂O₄, seven separations of O 1s from a metal's line, less the same in that metal's own oxide, were 92% (0.23 eV) off in r²SCAN, which misses that bar, though the sources themselves scatter by 0.1 to 0.3 eV. The shifts of metal–metal bonds in GaSe and InSe had the right sign and were 33% too small, but are too few for a test. No shift at a vacancy or a hydride was checked.", "series": "XPS shifts: added H atoms in amorphous In–Ga–Zn oxide (In:Ga:Zn = 4:1:1)", "cell": {"name": "cell 4, site 98", "atoms_with_no_defect": "In48 Ga12 Zn12 O102", "side_Å": 13.05, "film's_density_g/cm³": 6.37}, "charge": "−1", "hydrogen_is": "a hydroxyl", "atoms_within_4_Å_of_the_defect_or_described_below,_by_their_numbers_in_this_cell,_xyz_in_Å": "H 174: 0.00 0.00 0.00; O 73: -0.89 -0.17 -0.39; O 95: 1.61 -0.40 0.33; In 7: 0.39 -2.29 -0.29; Zn 62: 1.33 0.85 1.84; O 98: 0.18 2.26 0.91; In 37: -1.80 1.65 0.22; Zn 61: 1.98 0.44 -1.47; O 147: -0.74 -2.12 1.45; In 27: -0.53 0.02 -2.62; O 76: -1.96 0.62 2.35; O 77: 0.49 -2.05 -2.44; In 12: -2.74 -1.14 1.27; O 110: -3.58 0.54 0.10; O 132: -2.88 -2.13 -0.64; O 116: 2.95 2.05 -0.96; O 74: 2.36 -2.88 -0.38; In 22: 1.52 3.43 -0.20; O 99: 0.80 0.49 3.65; In 30: 3.29 -1.66 1.05; O 90: -2.76 0.18 -2.70; O 135: -2.11 2.86 -1.71", "about_this_form": ["In r²SCAN this form's highest filled level lies over the conduction edge or within 0.3 eV of it, so in a larger cell the band may take its electrons.", "Its H is bonded as at charge +1, and metals nearby trap the two further electrons. Except in Ga-rich films with no In, such forms nearly always lie over their site's form at +1 in HSE06, even with the Fermi level at the conduction edge."], "atoms": [{"line": "O 1s of atom 73", "is": "a hydroxyl's O", "neighbours_(and_how_many_O_each_metal_has)": "In at 2.12 Å (6 O), In at 2.27 Å (4 O), In at 2.48 Å (6 O); H at 0.987 Å", "from_the_defect_Å": 0.99, "in_the_perfect_film": "Zn at 2.05 Å (4 O), In at 2.07 Å (6 O), In at 2.12 Å (6 O)", "moved_from_there_Å": 1.15, "initial-state_shift_in_r²SCAN_eV": 0.43, "of_which_the_change_from_the_perfect_film_eV": 0.55, "shift_with_the_hole_eV": {"r²SCAN": 0.72, "LAK": 0.8, "HSE06": 0.63}}, {"line": "In 3d of atom 27", "is": "a metal with a share of the trapped electrons", "neighbours": "O at 2.14, 2.24, 2.27 and 2.31 Å; nearest metal Zn at 2.80 Å", "from_the_defect_Å": 2.67, "in_the_perfect_film": "O at 2.07, 2.13, 2.15, 2.24, 2.27 and 2.30 Å; nearest metal Ga at 2.93 Å", "moved_from_there_Å": 1.22, "s_electrons_gained_in_r²SCAN": 0.18, "initial-state_shift_in_r²SCAN_eV": 0.23, "of_which_the_change_from_the_perfect_film_eV": 0.35, "shift_with_the_hole_eV": {"r²SCAN": -0.64, "LAK": -0.67, "HSE06": -0.8}}, {"line": "Zn 2p of atom 61", "is": "a metal with a share of the trapped electrons", "neighbours": "O at 1.94, 1.98 and 2.02 Å; nearest metal In at 2.80 Å", "from_the_defect_Å": 2.51, "in_the_perfect_film": "O at 1.97, 2.00, 2.05 and 2.05 Å; nearest metal In at 3.08 Å", "moved_from_there_Å": 0.31, "s_electrons_gained_in_r²SCAN": 0.07, "initial-state_shift_in_r²SCAN_eV": 0.36, "of_which_the_change_from_the_perfect_film_eV": 0.42, "shift_with_the_hole_eV": {"r²SCAN": -0.4, "LAK": -0.51, "HSE06": -0.51}}], "other_atoms_within_4_Å": {"columns": "the atom (and its neighbours), its distance from the defect in Å, its initial-state shift in r²SCAN, and the change in that from the perfect film, in eV", "rows": ["O 95 (In2Zn2) 1.69 -0.13 0.31", "In 7 (6 O, was 5 O) 2.34 -0.18 -0.05", "Zn 62 (4 O) 2.42 -0.12 0.27", "O 98 (In3Zn) 2.44 0.20 0.14", "In 37 (6 O) 2.46 0.10 -0.07", "O 147 (In3) 2.67 -0.45 -0.19", "O 76 (In3Ga) 3.12 0.19 0.04", "O 77 (In3Ga) 3.22 -0.06 -0.12", "In 12 (6 O, was 7 O) 3.23 0.03 -0.09", "O 110 (In3Zn) 3.63 -0.54 -0.28", "O 132 (In2Ga, was In3Ga) 3.64 -0.93 -0.80", "O 116 (In2Zn2) 3.71 -0.08 0.09", "O 74 (In3) 3.74 -0.75 0.04", "In 22 (5 O) 3.76 0.07 0.15", "O 99 (In3Zn) 3.77 -0.17 -0.03", "In 30 (6 O) 3.83 -0.14 0.24", "O 90 (In2Ga) 3.87 -0.16 -0.11", "O 135 (In3Ga) 3.94 0.59 0.00"]}, "initial-state_shifts_in_r²SCAN_of_the_cell's_101_O_other_than_a_hydroxyl's": {"mean_change_from_the_perfect_film_of_the_12_within_4_Å_eV": -0.08, "greatest_eV": {"here": 0.63, "at_the_same_sites_in_the_perfect_film": 0.64}, "number_over_+0.8_eV": {"here": 0, "at_the_same_sites_in_the_perfect_film": 0}}, "rough_addition_to_the_shifts_beside_the_defect_if_it_were_alone,_with_no_background_or_free_carriers,_as_a_point_charge_in_the_film's_calculated_static_permittivity_eV": -0.19, "mean_seconds_for_one_hole_on_16_vCPUs,_with_the_last_two_starting_from_r²SCAN's_orbitals": {"the start in PBEsol": 334, "r²SCAN": 542, "LAK": 676, "HSE06": 3115}, "run_times": ["r²SCAN ground state, with core levels and field gradients, in VASP, 2 runs (174 to 175 atoms): 749 to 1,057 s each on 16 vCPUs (AMD EPYC).", "single points with a core hole in r²SCAN, then LAK, then HSE06, in VASP, 3 runs (175 atoms): 4,040 to 5,124 s each on 16 vCPUs (AMD EPYC, Intel Xeon).", "LAK ground state, with core levels and field gradients, in VASP (175 atoms): 726 s on 16 vCPUs (Intel Xeon).", "HSE06 ground state, with core levels and field gradients, in VASP (175 atoms): 4,973 s on 16 vCPUs (AMD EPYC)."]}